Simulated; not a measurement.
{"reaction": "Ge(OSiMe3)4 → Ge(OSiMe3)3 + OSiMe3", "what": "Loss of OSiMe3 from tetrakis(trimethylsiloxy)germane as a radical, in the gas", "ligands": {"OSiMe3": "trimethylsiloxo"}, "about": "Each species is calculated as one uncharged molecule in vacuum, in its lowest form found, whatever its form in a real solid, liquid or vapour. Molecules are chosen to fill series, and some have never been made.", "series": ["Loss of OSiMe3 from M(OSiMe3)4 as a radical, in the gas", "Loss of X from GeX4 as a radical, in the gas", "Loss of OSiMe3 from Ge(OSiMe3)Z3 as a radical, in the gas"], "method": {"program": "The DFT code, in Gaussian basis sets, with all electrons and scalar relativity (X2C).", "structures": "Shapes, conformers and spins were searched with the learned potential OrbMol-v2. The lowest few of each spin were then relaxed in PBE0-D3(BJ), which also gave the harmonic vibrations. That used x2c-TZVPPall on C and H, and the energies' basis on other atoms.", "energies": "Single points on those structures, each with a search for lower electronic states, in x2c-TZVPPall (quadruple zeta from K on) with added diffuse functions, and with no counterpoise correction. Open shells are unrestricted, and so is a singlet where that lowers it. Each species has the spin that is lowest in ωB97M-V, which is the main method. ωB97M(2) is a double hybrid.", "thermal_terms": "An ideal gas at 1 bar, of rigid rotors with PBE0-D3(BJ)'s unscaled harmonic vibrations. The entropy of modes under about 100 cm⁻¹ is damped by Grimme's formula. Only one conformer counts, so entropies and free energies of floppy molecules are rough. All the methods share these terms, and the spin–orbit shift.", "charges_and_bond_orders": "Intrinsic charges and spin populations come from the DFT code's own form of intrinsic atomic orbitals, and bond orders are Wiberg–Mayer indices in similar orbitals.", "spin_orbit_coupling": "Only degenerate radicals' first-order lowering is counted, from their PBE0 orbitals, or for a free atom from the DFT code's built-in PBE atom."}, "check_against_measurements": "This reaction counts as unchecked, as the check had too few cases like it. On 36 measured main-group bond enthalpies (nearly all to H, halogens or alkyls, and none of them to Ga or In), ωB97M-V is off by a mean of 10 kJ/mol (3.1%), and passes the marks that were set beforehand.", "check_of_the_search": "Of 139 random reactions that were searched again, with 2.5 times the effort and other random starts, 0 of 263 species and 2 of 32 saddles came out over 4 kJ/mol lower. The largest fall in a barrier was 41 kJ/mol (13%). The reaction enthalpies moved by a mean of 0.1 kJ/mol (0.04%). That leaves out 1 whose repeat hadn't ended.", "products_less_reactants": {"enthalpy_at_298_K_kJ_per_mol": {"ωB97M-V": 466.6, "PBE0-D3(BJ)": 452.7, "r²SCAN-D4": 440.6, "ωB97M(2)": 475.9}, "agreement": "The 4 values agree on its sign. They span 35 kJ/mol, or 8% of ωB97M-V's.", "its_parts_kJ_per_mol": {"ωB97M-V electronic energy": 476.9, "spin–orbit shift": -0.7, "PBE0-D3(BJ) zero-point energy": -10.5, "heating to 298 K": 0.9}, "PBE0-D3(BJ)_entropy_at_298_K_J_per_mol_K": 204, "ωB97M-V_Gibbs_energy_at_1_bar_kJ_per_mol": {"298 K": 406, "500 K": 362, "700 K": 318}, "D3(BJ)_dispersion's_part_of_PBE0's_value_kJ_per_mol": 26.8}, "the_broken_bond_in_PBE0-D3(BJ)": {"ligand": "OSiMe3", "distances_Å": {"Ge–O": 1.736}, "bond_order": 0.79, "relaxed_force_constant_N_per_m": 429, "ligand's_intrinsic_charge_e": -0.41, "ligand's_Bader_charge_e": -0.64, "electronic_energy_to_part_the_unrelaxed_fragments_kJ_per_mol": 476, "their_relaxation_afterwards_kJ_per_mol": {"the rest": -12, "the ligand": -2}}, "ceilings_on_the_rate": {"method": "A rough ceiling, as no path was searched: the equilibrium constant, times the rate at which the two products would rejoin if every collision of hard spheres 5 Å across did so, and at most kT/h. A barrier to rejoining, a change of spin or the need to line up makes the real rate lower, perhaps by powers of ten. It's the forward rate alone, in the high-pressure limit, so a small molecule at a reactor's pressure can be far slower, and a surface far faster. The rates aren't checked against measurements, and an error of 10 kJ/mol changes one 8-fold at 300 °C. The methods share their entropies, whose error can be tenfold too, and isn't in the spread.", "200 °C": {"log10_of_the_rate_per_s": {"ωB97M-V": -30.9, "PBE0-D3(BJ)": -29.4, "r²SCAN-D4": -28.0, "ωB97M(2)": -31.9}, "spread_across_methods_in_powers_of_ten": 3.9, "in_ωB97M-V": {"set_by": "the products' parting", "ΔH_kJ_per_mol": 465, "log10_of_the_prefactor_of_exp(−ΔH/RT)_per_s": 20.4}}, "300 °C": {"log10_of_the_rate_per_s": {"ωB97M-V": -21.9, "PBE0-D3(BJ)": -20.6, "r²SCAN-D4": -19.5, "ωB97M(2)": -22.7}, "spread_across_methods_in_powers_of_ten": 3.2, "in_ωB97M-V": {"set_by": "the products' parting", "ΔH_kJ_per_mol": 464, "log10_of_the_prefactor_of_exp(−ΔH/RT)_per_s": 20.4}}, "400 °C": {"log10_of_the_rate_per_s": {"ωB97M-V": -15.5, "PBE0-D3(BJ)": -14.4, "r²SCAN-D4": -13.5, "ωB97M(2)": -16.3}, "spread_across_methods_in_powers_of_ten": 2.7, "in_ωB97M-V": {"set_by": "the products' parting", "ΔH_kJ_per_mol": 463, "log10_of_the_prefactor_of_exp(−ΔH/RT)_per_s": 20.4}}}, "species": [{"species": "Ge(OSiMe3)4", "name": "tetrakis(trimethylsiloxy)germane", "formula": "C12H36GeO4Si4", "spin": "singlet", "starts_relaxed": {"by the learned potential": 48, "by DFT, until clearly higher": 2}, "in_PBE0-D3(BJ)": {"bonds_to_the_centre": [{"ligand": "OSiMe3", "count": 4, "distances_Å": {"Ge–O": 1.736}, "bond_order": 0.79, "relaxed_force_constant_N_per_m": 429, "ligand's_intrinsic_charge_e": -0.41}], "angles_degrees": {"O–Ge–O": [108, 112]}, "centre's_charge_e": {"intrinsic": 1.66, "Bader": 2.56}, "dipole_moment_D": 0.01, "highest_filled_level_eV": -7.95, "orbital_gap_eV": 7.53, "zero_point_energy_kJ_per_mol": 1215.0, "entropy_at_298_K_J_per_mol_K": 922, "strongest_harmonic_infrared_bands_[cm⁻¹,km/mol]": [[768, 198], [861, 805], [949, 2136], [1275, 367], [3131, 221]], "atoms_Å": "Ge 0.000 0.000 0.000; C -0.791 -3.419 -1.790; Si -1.647 -2.571 -0.367; C -2.220 -3.806 0.905; C -3.072 -1.537 -0.987; O -0.555 -1.593 0.412; H -1.480 -4.061 -2.344; H 0.036 -4.040 -1.438; H -0.386 -2.675 -2.480; H -2.710 -3.303 1.742; H -2.931 -4.515 0.474; H -1.376 -4.374 1.302; H -2.731 -0.802 -1.720; H -3.550 -0.995 -0.168; H -3.830 -2.161 -1.467; C 1.152 2.788 -1.919; Si 0.151 1.430 -2.720; C -1.605 1.993 -2.995; C 0.936 0.868 -4.313; O 0.139 0.099 -1.728; H 2.169 2.452 -1.704; H 0.699 3.103 -0.976; H 1.215 3.664 -2.569; H -2.197 1.211 -3.477; H -2.076 2.234 -2.040; H -1.643 2.881 -3.630; H 0.374 0.040 -4.750; H 1.960 0.528 -4.144; H 0.965 1.679 -5.045; C -0.006 3.227 2.261; Si -1.300 1.903 2.036; C -1.114 0.581 3.341; C -3.016 2.629 2.056; O -1.113 1.222 0.533; H -0.080 3.692 3.247; H -0.112 4.013 1.510; H 0.993 2.795 2.161; H -1.276 0.992 4.340; H -1.832 -0.227 3.186; H -0.112 0.146 3.316; H -3.769 1.852 1.910; H -3.134 3.366 1.258; H -3.222 3.126 3.007; C 4.286 0.287 1.335; Si 2.789 -0.782 1.038; C 2.405 -1.833 2.529; C 3.018 -1.854 -0.473; O 1.527 0.268 0.782; H 4.127 0.947 2.190; H 4.498 0.910 0.464; H 5.170 -0.322 1.539; H 3.203 -2.553 2.725; H 2.281 -1.218 3.423; H 1.477 -2.387 2.369; H 3.191 -1.246 -1.364; H 2.132 -2.467 -0.654; H 3.871 -2.526 -0.351"}}, {"species": "Ge(OSiMe3)3", "name": "tris(trimethylsiloxo)germanium", "formula": "C9H27GeO3Si3", "spin": "doublet", "⟨S²⟩_in_ωB97M-V": 0.753, "starts_relaxed": {"by the learned potential": 48, "by DFT, until clearly higher": 2}, "in_PBE0-D3(BJ)": {"bonds_to_the_centre": [{"ligand": "OSiMe3", "count": 3, "distances_Å": {"Ge–O": 1.763}, "bond_order": 0.84, "relaxed_force_constant_N_per_m": 360, "ligand's_intrinsic_charge_e": -0.41}], "angles_degrees": {"O–Ge–O": [107]}, "centre's_charge_e": {"intrinsic": 1.22, "Bader": 1.87}, "centre's_intrinsic_spin_population": 0.66, "dipole_moment_D": 0.32, "highest_filled_level_eV": -6.49, "orbital_gap_eV": 3.35, "zero_point_energy_kJ_per_mol": 909.1, "entropy_at_298_K_J_per_mol_K": 759, "strongest_harmonic_infrared_bands_[cm⁻¹,km/mol]": [[856, 286], [865, 281], [909, 1726], [984, 155], [1273, 366]], "atoms_Å": "Ge 0.000 0.000 0.000; C 2.950 -3.421 0.607; Si 1.504 -2.720 -0.337; C 1.962 -2.367 -2.111; C 0.044 -3.882 -0.272; O 1.109 -1.300 0.433; H 3.797 -2.733 0.589; H 3.275 -4.371 0.177; H 2.682 -3.599 1.651; H 2.804 -1.674 -2.172; H 1.116 -1.926 -2.642; H 2.245 -3.285 -2.634; H -0.795 -3.466 -0.833; H 0.296 -4.852 -0.707; H -0.284 -4.048 0.756; C -0.886 -1.778 3.345; Si -0.687 0.054 3.049; C -1.987 1.020 3.972; C 1.031 0.598 3.534; O -0.946 0.381 1.438; H -0.118 -2.334 2.804; H -1.863 -2.130 3.006; H -0.793 -2.015 4.408; H -1.904 0.858 5.050; H -2.989 0.717 3.662; H -1.885 2.091 3.782; H 1.780 0.047 2.960; H 1.217 0.412 4.594; H 1.175 1.665 3.350; C -3.321 1.222 -1.186; Si -2.770 -0.555 -1.337; C -3.178 -1.248 -3.018; C -3.552 -1.583 0.011; O -1.115 -0.643 -1.205; H -3.044 1.624 -0.209; H -4.405 1.307 -1.290; H -2.860 1.845 -1.956; H -4.256 -1.242 -3.193; H -2.704 -0.661 -3.807; H -2.828 -2.278 -3.108; H -3.190 -2.613 -0.017; H -4.639 -1.605 -0.094; H -3.313 -1.166 0.991"}}, {"species": "OSiMe3", "name": "trimethylsiloxyl radical", "formula": "C3H9OSi", "smiles": "C[Si](C)(C)[O]", "spin": "doublet", "⟨S²⟩_in_ωB97M-V": 0.754}], "run_times": ["search over shapes, conformers and spins, with the learned potential OrbMol-v2, 3 runs (14 to 57 atoms): 21 to 763 s each on 4 vCPUs (AMD EPYC).", "PBE0-D3(BJ) relaxations and vibrations, in the DFT code (57 atoms): 1,065 s on 32 vCPUs (AMD EPYC).", "single points in four functionals, with PBE0's charges and bond orders, in the DFT code (57 atoms): 452 s on 32 vCPUs (AMD EPYC).", "PBE0-D3(BJ) relaxations and vibrations, in the DFT code (43 atoms): 4,773 s on 16 vCPUs (AMD EPYC).", "single points in four functionals, with PBE0's charges and bond orders, in the DFT code (43 atoms): 683 s on 16 vCPUs (Intel Xeon).", "PBE0-D3(BJ) relaxations and vibrations, in the DFT code (14 atoms): 65 s on 4 vCPUs (AMD EPYC).", "single points in four functionals, with PBE0's charges and bond orders, in the DFT code (14 atoms): 90 s on 4 vCPUs (AMD EPYC).", "PBE0-D3(BJ) single points of the two unrelaxed fragments, in the DFT code (43 atoms): 32 s on 16 vCPUs (AMD EPYC)."]}